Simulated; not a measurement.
{"formula": "La8NTe3S3", "space_group": "R-3m", "property": "plasma frequency and Fermi velocity", "method": {"name": "r²SCAN+rVV10", "program": "The DFT code and BoltzTraP2 26.3.1", "known_error": "In our tests on 28 metals, its plasma frequencies missed the measured ones by 13% in the median and were mostly too high, most of all in the magnets Fe and FeSn, at 1.7 and 2.6 times the measured."}, "notes": ["BoltzTraP2 interpolated the bands from 1024 irreducible k-points. The sums over the Fermi surface are at 300 K, without spin–orbit coupling. The plasma frequency is Drude's, unscreened. All electrons are taken to have one mean free path λ, which isn't calculated. Correlations that make electrons heavier are left out.", "These are the figures of the magnetic order that is given, and can change much with that order."], "caution": "The crystal's structure or ground state is in some doubt; see the notes after the results.", "structure": {"cell": {"a": 8.444, "c": 21.967}, "sites": [["La", "6c", 0, 0, 0.2633], ["La", "18h", 0.1509, 0.8491, 0.0652], ["N", "3a", 0, 0, 0], ["Te", "9d", 0.5, 0, 0.5], ["S", "9e", 0.5, 0, 0]], "relaxed_in": "r²SCAN+rVV10", "starting_structure": "a calculated one from the Alexandria database"}, "values": {"plasma_frequency_eV": 1.42, "rms_fermi_velocity_1e5_m_per_s": 2.57, "resistivity_times_mean_free_path_1e-16_ohm_m2": 75.4, "lowest_plasma_frequency_eV": 0.93, "highest_plasma_frequency_eV": 1.62, "resistivity_times_mean_free_path_along_best_axis_1e-16_ohm_m2": 62.4, "resistivity_times_mean_free_path_along_worst_axis_1e-16_ohm_m2": 129, "spin_polarisation_of_current_percent": -11}, "ground_state": {"method": "r²SCAN+rVV10", "program": "dft", "energy_above_hull_meV_per_atom": 78, "magnetic_order": "ferromagnetic", "kind_of_order_is_decided_in_this_method": false}, "notes_on_the_results": {"notes": ["The plasma frequency is 1.62 eV in the ab plane and 0.93 along c, with a root mean square of 1.42.", "The resistivity times λ is 62.4 × 10⁻¹⁶ Ω m² in the ab plane and 129 along c, with a harmonic mean of 75.4.", "The mean plasma frequency is 0.95 eV for the majority spin and 1.06 eV for the minority spin, which add in squares. In these sums the two spins have 0.08 and 0.28 states per eV and atom, with root-mean-square velocities of 3.68 and 2.17 × 10⁵ m/s. With one relaxation time, the current's spin polarisation is 11%, in favour of the minority spin.", "The remaining notes are on the crystal's structure and ground state.", "The magnetic order is undecided, since a rougher run with opposed spins, which are slight within the atomic spheres, ended near or below parallel spins and wasn't followed up. DFT often gives a metal weak moments that the real one lacks, so this one's may not be real."]}, "run_times": {"this_property": ["r²SCAN+rVV10 single point with band energies, 10 runs (15 atoms, 6×6×6 k-mesh, spin-polarised): from 39 s (bands at 32 k-points) to 2.1 min (bands at 320 k-points) on 16 vCPUs, summing to 17 min.", "BoltzTraP2, band interpolation and Boltzmann transport, 5 runs (15 atoms, 13 bands): from 3 s (32 irreducible k-points) to 9 s (1,024 irreducible k-points) on 4 vCPUs (AMD EPYC), summing to 23 s.", "Together these used 4.5 vCPU-hours."]}}